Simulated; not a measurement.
{"formula": "Pd2In3", "space_group": "P-3m1", "property": "relaxed structure and ground state", "method": {"name": "r²SCAN+D3", "program": "dft", "in_general": "The crystal is relaxed with density functional theory in a plane-wave PAW code, using r²SCAN+D3, with spin. That is r²SCAN, a meta-GGA functional, with the D3(BJ) correction for dispersion forces. DFT starts from a learned potential's guess (PET-MAD or PET-OMat) where that lies near the starting structure, and from the starting structure too where the guess goes far. A few collinear magnetic orders are tried wherever a moment survives, and the relaxation keeps the starting symmetry unless such an order lowers it. All this is at 0 K, for perfectly ordered crystals, without zero-point energy, spin–orbit coupling or a Hubbard U. D3 adds an attraction between pairs of atoms, whose strength goes by their elements and their numbers of neighbours. It is used with Becke–Johnson damping and without its three-body term. D4 has one, but its pair terms differ too, since they depend on charges and have other fitted numbers. In the binding between layers, chains or molecules, that difference outweighed the triples in about half of 38 crystals that we compared. For some elements the pairs' strength can change abruptly with the number of neighbours, which put steps of up to 75 meV per atom in the energies of their measured crystals as we scaled the cells. Such steps turned up with Cr, Mn, Fe, Co, Ni, Ge, Mo, Tc, Ru, Pd, In, Sn, W, Re, Tl and Pb, though seldom with some of them."}, "notes": ["The dispersion term of r²SCAN+D3 can change abruptly with an atom's number of neighbours. As we scaled measured crystals' cells, this put steps of up to 2 meV per atom in the energies of some with Pd, and of up to 5 meV per atom in the energies of some with In. We didn't check this crystal or its elements' references for such a step. One could make its cell and energy wrong."], "values": {"volume_Å3_per_atom": 19.63, "density_g_per_cm3": 9.43, "formation_energy_eV_per_atom": -0.555, "band_gap_eV": 0.0, "magnetic_order": "none"}, "structure": {"cell": {"a": 4.534, "c": 5.511}, "sites": [["Pd", "2d", "1/3", "2/3", 0.1495], ["In", "1a", 0, 0, 0], ["In", "2d", "1/3", "2/3", 0.6441]], "relaxed_in": "r²SCAN+D3", "starting_structure": "a calculated one from the Materials Project", "before_relaxation": {"space_group": "P-3m1", "cell": {"a": 4.561, "c": 5.564}, "sites": [["Pd", "2d", "1/3", "2/3", 0.15], ["In", "1a", 0, 0, 0], ["In", "2d", "1/3", "2/3", 0.6449]]}}, "notes_on_the_results": {"notes": ["Relaxed Pd₂In₃: space group P-3m1, 5 atoms in the primitive cell, 19.63 Å³ per atom, 9.43 g/cm³", "Neighbours: Pd has 8 In at 2.73 to 2.85 Å and 3 Pd at 3.09 Å. In1 has 6 Pd at 2.74 Å and 6 In at 3.27 Å. In2 has 5 Pd (1 at 2.73, 1 at 2.79 and 3 at 2.85 Å) and 6 In (3 at 3.06 and 3 at 3.27 Å).", "Formation energy: −0.555 eV per atom, from fcc Pd (space group Fm-3m, ferromagnetic in r²SCAN+D3, unlike the real metal; the moments lower it by about 10 meV per atom) and fcc In (space group Fm-3m, not its usual form).", "Magnetism: no moments. No lower state came from starting with parallel spins.", "Band gap (r²SCAN+D3): none, so it is a metal. The density of states at the Fermi level, averaged over about 0.1 eV, is 0.26 per eV per atom."]}, "run_times": {"this_calculation": ["r²SCAN+D3 single point, 5 runs (5 atoms): from 5 s (100 k-points, spin-polarised) to 7 s (448 k-points, spin-polarised, light settings) on 4 vCPUs (AMD EPYC), summing to 30 s.", "r²SCAN+D3 relaxation (5 atoms, 448 k-points, 5 steps): 9 s on 4 vCPUs (AMD EPYC).", "r²SCAN+D3 relaxation (5 atoms, 972 k-points, 4 steps): 6 s on 16 vCPUs (AMD EPYC).", "r²SCAN+D3 single point with band energies (5 atoms, 525 k-points, bands at 231 k-points): 13 s on 4 vCPUs (AMD EPYC).", "s-dftd3, D3 dispersion energies at several volumes (5 atoms): 1 s on 4 vCPUs (Intel Xeon).", "Together these used 5.1 vCPU-minutes."]}}